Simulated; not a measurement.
{"formula": "Sr2Ta2O7", "space_group": "Cmcm", "property": "electric field gradients and quadrupole couplings", "method": {"name": "r²SCAN", "program": "dft", "known_error": "In our tests on 74 crystals, 83 quadrupole couplings of various elements lay typically 10% from the measured ones, and within 25% four times in five, though small ones can be far off."}, "notes": ["The gradients are for atoms at rest. Vzz is the tensor's principal value of largest size. A coupling is the size of eQVzz/h, for the isotope's tabulated quadrupole moment Q (Stone, IAEA, INDC(NDS)-0833, 2021). A site's number counts its element's sites in the structure's order.", "Spin–orbit coupling is left out, which can move the gradients at and beside Ta. In our tests it moved some heavy elements' by next to nothing, and Bi's in Bi₂Se₃ by over half.", "The remaining notes are on the crystal's structure and ground state.", "In a wide-gap oxide of Ti, V, Nb, Ta, Mo or W, the gap in r²SCAN is typically 0 to 15% below the measured edge of absorption, by our tests."], "caution": "Some of these results are doubtful; see the notes after them.", "structure": {"cell": {"a": 3.958, "b": 27.316, "c": 5.702}, "sites": [["Sr", "4c", 0, 0.2865, 0.25], ["Sr", "4c", 0, 0.5533, 0.25], ["Ta", "4c", 0, 0.1597, 0.25], ["Ta", "4c", 0, 0.945, 0.25], ["O", "4a", 0, 0, 0], ["O", "4c", 0, 0.453, 0.25], ["O", "4c", 0, 0.6493, 0.25], ["O", "8f", 0, 0.0992, 0.008], ["O", "8f", 0, 0.2063, 0.0119]], "relaxed_in": "r²SCAN", "starting_structure": "a calculated one from the Materials Project"}, "values": {"sites": {"Sr1": {"Vzz_1e21_V_per_m2": 11.0, "asymmetry": 0.6, "isotope": "87Sr", "quadrupole_coupling_size_MHz": 81.0, "highest_NQR_line_MHz": 13.1}, "Sr2": {"Vzz_1e21_V_per_m2": 2.85, "asymmetry": 0.91, "isotope": "87Sr", "quadrupole_coupling_size_MHz": 21.0, "highest_NQR_line_MHz": 3.26}, "Ta1": {"Vzz_1e21_V_per_m2": -3.87, "asymmetry": 0.21, "isotope": "181Ta", "quadrupole_coupling_size_MHz": 296, "highest_NQR_line_MHz": 63.2}, "Ta2": {"Vzz_1e21_V_per_m2": -15.6, "asymmetry": 0.01, "isotope": "181Ta", "quadrupole_coupling_size_MHz": 1195, "highest_NQR_line_MHz": 256}, "O1": {"Vzz_1e21_V_per_m2": 2.61, "asymmetry": 0.3, "Vzz_axis": "at 14° to its shortest bond (to Ta)", "isotope": "17O", "quadrupole_coupling_size_MHz": 1.62, "highest_NQR_line_MHz": 0.476}, "O2": {"Vzz_1e21_V_per_m2": 2.51, "asymmetry": 0.41, "Vzz_axis": "along a (towards a neighbouring Ta)", "isotope": "17O", "quadrupole_coupling_size_MHz": 1.55, "highest_NQR_line_MHz": 0.452}, "O3": {"Vzz_1e21_V_per_m2": 3.11, "asymmetry": 0.16, "Vzz_axis": "along a (towards a neighbouring Ta)", "isotope": "17O", "quadrupole_coupling_size_MHz": 1.93, "highest_NQR_line_MHz": 0.575}, "O4": {"Vzz_1e21_V_per_m2": -1.2, "asymmetry": 0.83, "Vzz_axis": "at 79° to its shortest bond (to Ta)", "isotope": "17O", "quadrupole_coupling_size_MHz": 0.743, "highest_NQR_line_MHz": 0.202}, "O5": {"Vzz_1e21_V_per_m2": -1.52, "asymmetry": 0.32, "Vzz_axis": "at 23° to its shortest bond (to Ta)", "isotope": "17O", "quadrupole_coupling_size_MHz": 0.938, "highest_NQR_line_MHz": 0.276}}}, "ground_state": {"method": "r²SCAN", "program": "dft", "energy_above_hull_meV_per_atom": 0, "magnetic_order": "none"}, "notes_on_the_results": {"notes": ["By Löwdin's projections, O1's p orbital along the axis of Vzz holds 1.63 electrons, and the two across it 1.70 each on average; O2's p orbital along the axis of Vzz holds 1.61 electrons, and the two across it 1.69 each on average; O3's p orbital along the axis of Vzz holds 1.60 electrons, and the two across it 1.69 each on average. These counts move charge from anions to cations, so they compare only between sites with like neighbours, and to about 0.03 electron. So small an imbalance says little about the gradient.", "Where the asymmetry is near 1, Vzz's sign and axis say little."]}, "run_times": {"this_property": ["r²SCAN single point with electric field gradients (22 atoms, 160 k-points): 11 s on 16 vCPUs (AMD EPYC).", "r²SCAN single point (22 atoms, 160 k-points): 13 s on 16 vCPUs (AMD EPYC).", "Together these used 6.4 vCPU-minutes."]}}